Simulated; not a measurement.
{"formula": "CuMgP2O7", "space_group": "P-1", "property": "electric field gradients and quadrupole couplings", "method": {"name": "r²SCAN+U (U = 3 eV on Cu)", "program": "dft", "known_error": "In our tests on 74 crystals, none a known magnet or with a U, 83 quadrupole couplings lay typically 10% from the measured ones, but small ones can be far off, and in four salts with nearly degenerate d orbitals Fe's Mössbauer splittings were mostly 1.6 to 3 times too large."}, "notes": ["The gradients are for atoms at rest. Vzz is the tensor's principal value of largest size. A coupling is the size of eQVzz/h, for the isotope's tabulated quadrupole moment Q (Stone, IAEA, INDC(NDS)-0833, 2021). A site's number counts its element's sites in the structure's order.", "The gradients are those of the magnetic state, whose order, uneven filling of the orbitals or slight distortion can give a site a gradient or an asymmetry that the structure's symmetry forbids. Where it makes a site's atoms differ, the largest is given. An NQR line leaves out the hyperfine field of that order, which would split it.", "The remaining notes are on the crystal's structure and ground state.", "In our tests on ten oxides and oxychlorides of divalent Cu, the gap in r²SCAN with a U missed measured ones by 0.4 eV on average, and was from 1.0 too narrow to 0.4 too wide.", "r²SCAN+U can choose the wrong magnetic order, or give one to a crystal that really has none."], "caution": "Some of these results are doubtful; see the notes after them.", "values": {"sites": {"Cu": {"Vzz_1e21_V_per_m2": -17.6, "asymmetry": 0.36, "Vzz_axis": "at 82° to its shortest bond (to O)", "isotope": "63Cu", "quadrupole_coupling_size_MHz": 93.4, "highest_NQR_line_MHz": 47.7}, "Mg": {"Vzz_1e21_V_per_m2": 1.24, "asymmetry": 0.47, "isotope": "25Mg", "quadrupole_coupling_size_MHz": 5.95, "highest_NQR_line_MHz": 1.72}, "P1": {"Vzz_1e21_V_per_m2": 5.86, "asymmetry": 0.29}, "P2": {"Vzz_1e21_V_per_m2": 5.55, "asymmetry": 0.3}, "O1": {"Vzz_1e21_V_per_m2": 8.95, "asymmetry": 0.46, "isotope": "17O", "quadrupole_coupling_size_MHz": 5.54, "highest_NQR_line_MHz": 1.6}, "O2": {"Vzz_1e21_V_per_m2": 9.68, "asymmetry": 0.64, "isotope": "17O", "quadrupole_coupling_size_MHz": 5.99, "highest_NQR_line_MHz": 1.68}, "O3": {"Vzz_1e21_V_per_m2": 9.75, "asymmetry": 0.48, "isotope": "17O", "quadrupole_coupling_size_MHz": 6.04, "highest_NQR_line_MHz": 1.74}, "O4": {"Vzz_1e21_V_per_m2": 10.9, "asymmetry": 0.36, "isotope": "17O", "quadrupole_coupling_size_MHz": 6.76, "highest_NQR_line_MHz": 1.98}, "O5": {"Vzz_1e21_V_per_m2": 13.9, "asymmetry": 0.34, "isotope": "17O", "quadrupole_coupling_size_MHz": 8.61, "highest_NQR_line_MHz": 2.53}, "O6": {"Vzz_1e21_V_per_m2": 9.5, "asymmetry": 0.84, "isotope": "17O", "quadrupole_coupling_size_MHz": 5.88, "highest_NQR_line_MHz": 1.59}, "O7": {"Vzz_1e21_V_per_m2": 8.89, "asymmetry": 0.42, "isotope": "17O", "quadrupole_coupling_size_MHz": 5.5, "highest_NQR_line_MHz": 1.6}}}, "structure": {"cell": {"a": 5.339, "b": 6.343, "c": 7.41, "alpha": 81.46, "beta": 88.09, "gamma": 71.79}, "sites": [["Cu", "2i", 0.2275, 0.3399, 0.3178], ["Mg", "2i", 0.169, 0.8424, 0.8538], ["P", "2i", 0.2699, 0.3029, 0.8788], ["P", "2i", 0.3213, 0.8099, 0.411], ["O", "2i", 0.1008, 0.1513, 0.9283], ["O", "2i", 0.1024, 0.5484, 0.8224], ["O", "2i", 0.1478, 0.0453, 0.331], ["O", "2i", 0.2011, 0.6297, 0.3912], ["O", "2i", 0.4062, 0.2288, 0.6935], ["O", "2i", 0.4063, 0.805, 0.6082], ["O", "2i", 0.4726, 0.2809, 0.0221]], "relaxed_in": "r²SCAN+U (U = 3 eV on Cu)", "starting_structure": "a calculated one from the Materials Project"}, "ground_state": {"method": "r²SCAN+U", "program": "dft", "energy_above_hull_meV_per_atom": 0, "magnetic_order": "antiferromagnetic"}, "notes_on_the_results": {"notes": ["By Löwdin's projections, Cu's d orbitals hold 9.22 electrons, and dxy + dx²−y² − (dxz + dyz)/2 − dz² is −0.70, with z along the axis of Vzz. These counts move charge from anions to cations, so they compare only between sites with like neighbours, and to about 0.03 electron. A positive imbalance makes Vzz more positive, but uneven p orbitals, which aren't counted, often outweigh it.", "Where the asymmetry is near 1, Vzz's sign and axis say little.", "The remaining notes are on the crystal's structure and ground state.", "Learned potentials relaxed some other structures of this formula and put them higher, and DFT didn't calculate them, so one may still be lower.", "The electrons with a U may settle in several states, and this is the lowest that a search found in this cell."]}, "run_times": {"this_property": ["r²SCAN+U single point with electric field gradients (44 atoms, 84 k-points, spin-polarised): 62 s on 16 vCPUs (AMD EPYC).", "r²SCAN+U single point (44 atoms, 84 k-points, spin-polarised): 74 s on 16 vCPUs (AMD EPYC).", "Together these used 36 vCPU-minutes."]}}